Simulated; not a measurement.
{"formula": "Cu5As2", "space_group": "Ibam", "property": "optical response and colour of a metal", "method": {"name": "r²SCAN", "program": "dft", "known_error": "In our tests on 21 metals, its reflectance near 633 nm missed the measured one by 4 percentage points in the median, but by 19 to 28 in copper, TiN and AuAl₂, and in an earlier test by 38 in VN."}, "notes": ["The spectrum is that of independent particles, without local fields or spin–orbit coupling. The free electrons' damping isn't calculated, but taken as 0.1 eV. The transitions between bands are smeared by 0.1 eV, and their lifetimes, which would smooth peaks and dips, are left out.", "A reflectance is a flat surface's at normal incidence, and the colour is that of its mirror reflection in daylight. They and ε are means over polarisations. The film is free-standing and has that mean ε, and the sunlight is AM1.5G. The sphere is far smaller than the wavelength, and a value for a range is a mean over photon energy. The dip is the lowest clear local minimum from 390 to 750 nm, and its place is only rough.", "r²SCAN puts the filled d bands of Cu too high, so any transitions from them begin too low, in a true metal by some tenths of an eV.", "The lowest plasmon is taken as the first energy at which ε₁ rises through zero with an ε₂ under 2, or under 5 if that zero is sharp. The strongest peak of energy loss can lie far higher. Over 8 eV ε₁ often grazes zero, so the plasmon can be many eV wide, and another zero could have counted. Its energy hasn't been tested against measurement."], "structure": {"cell": {"a": 5.937, "b": 11.457, "c": 5.531}, "sites": [["Cu", "4a", 0, 0, 0.25], ["Cu", "8g", 0, 0.2303, 0.25], ["Cu", "8j", 0.1909, 0.3961, 0], ["As", "8j", 0.2242, 0.6172, 0]], "relaxed_in": "r²SCAN", "starting_structure": "a measured one from the Crystallography Open Database"}, "values": {"unscreened_plasma_energy_of_free_electrons_eV": 4.8, "least_unscreened_plasma_energy_over_polarisations_eV": 4.65, "polarisation_of_plasmon_and_onset": "none, as they are those of the mean ε", "lowest_plasmon_eV": 17.37, "interband_onset_eV": null, "reflectance_percent": {"450 nm": 56, "550 nm": 50, "633 nm": 44, "650 nm": 43}, "permittivity_at_633_nm": {"ε1": 8.8, "ε2": 15}, "dip_in_reflectance": {"wavelength_nm": 690, "reflectance_percent": 42}, "interband_ε2": {"0.5 eV": 31, "0.75 eV": 23, "1 eV": 20, "1.25 eV": 19, "1.5 eV": 16, "2 eV": 16, "3 eV": 17, "5 eV": 7.9}, "colour_CIELAB": {"L*": 76, "a*": -3, "b*": -6, "C*": 7}, "sunlight_absorbed_by_an_opaque_piece_percent": 45, "daylight_through_a_10_nm_film_percent": 22, "width_of_hyperbolic_range_eV": 0.0, "absorption_of_a_small_sphere_in_water_um2_per_um3": {"400 to 700 nm": 12, "700 to 1350 nm": 7.6}, "mean_interband_ε2_from_800_to_2500_nm": 21}, "ground_state": {"method": "r²SCAN", "program": "dft", "energy_above_hull_meV_per_atom": 52, "magnetic_order": "none"}, "notes_on_the_results": {"notes": ["The free electrons' plasma energy is 4.80 eV (4.9 along a, 4.7 along b and 4.8 along c). The mean ε₁ first rises through zero at 1.52 eV, but with an ε₂ of 16 that is too damped to count as a plasmon. The lowest zero that is sharp, or has little loss, is the plasmon at 17.37 eV.", "Up to 8 eV, the mean ε₂ of the transitions between bands has a local peak of 25 at 2.6 eV. It is already over 1 at 0.3 eV, the lowest energy that is looked at, so no onset is given. A clear window, in which it stays under 1 just above the plasmon, is looked for only where the plasmon lies under 5 eV.", "At 633 nm, depending on the polarisation, it reflects 49% along a, 44% along b and 40% along c, a contrast of 9 points.", "Between 0.5 and 5 eV, a small sphere of it in water absorbs with its most prominent peak at 1.64 eV, where its cross-section for each volume is 11 μm² per μm³ and ε is 1.4 + 14i for the polarisation that absorbs most. By 5 eV that cross-section has risen further, to 66. The sphere's plasmon needs ε₁ near −3.5 and a small ε₂.", "From 2.54 eV to 2.71 eV, ε₁ is negative for one polarisation and positive for another, and that is the widest of several such stretches. But to count as hyperbolic it has to be larger in size than ε₂ in both, and no such range is 0.05 eV wide. Within that stretch it comes nearest at 2.64 eV, where ε is −1.7 + 19i along a, 0.96 + 20i along b and 3.0 + 32i along c."]}, "run_times": {"this_property": ["r²SCAN single point with independent-particle optics (14 atoms, 320 k-points, 59 empty bands): 75 min on 4 vCPUs (AMD EPYC)."]}}